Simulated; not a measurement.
{"subject": "Diffusion of B along the coincidence interface of Ru(0001) with O-terminated α-quartz SiO2(0001)", "series": ["Solutes and the host's own atoms diffusing along the coincidence interface of Ru(0001) with O-terminated α-quartz SiO2(0001), in which the moving element changes", "Diffusion of B along interfaces of Ru (hcp), in which the liner or cap changes"], "method": "Plane-wave PAW r²SCAN, at a cutoff of 540 eV, with no spin–orbit coupling, zero-point energy, tunnelling or entropy. The periodic cell has 159 sites and one defect, 9.8 Å from its images. Its size is fixed, as are the atoms at its second interface, 14.3 Å away through the Ru and 11.1 Å on the other side. The perfect crystal's cell has 96 sites, and meshes that are about as dense. A learned potential proposed the defect's forms and the hops between them, some of several atoms at once, from 4.5 Å into the Ru, where heights are negative, to 1.0 Å beyond the interface. The guest wasn't tried on the sites of the SiO2 or inside that, where it may lie lower. An optimiser of ours then relaxed on r²SCAN's forces the forms that might be lowest, and the forms and saddles of the lowest routes, aiming at 0.03 eV/Å, on 6 k-points and with a Gaussian smearing of 0.25 eV. Those runs had no spin. For some lesser hop it found only a path that stays under the route's top, and no saddle. Hops in which atoms pass from site to site in a ring round the cell were left out. Each relaxed hop was traced from end to end, in steps that move no atom by more than about 1 Å, so a short one may have no points but its ends and its top. No frequencies were calculated. Each energy is a single point on 31 k-points, with a search for lower electronic states, extrapolated from a smearing of 0.15 eV. There the program solves a few k-points and interpolates to the rest, and the search's trials take a coarser mesh. The other methods are such single points on r²SCAN's deciding structures, on 31 k-points, scaled to their own volume of Ru: PBEsol (510 eV, lengths × 0.9954) and RPBE (510 eV, lengths × 1.0116). Lengths, charges and moments are r²SCAN's. A route is a chain of hops that carries B on without end, at least partly along the named direction, and its migration barrier is its highest point over that defect's lowest form. Each activation energy counts from the lowest state in its own cell, so where the interface binds the mover it can have a higher one than the crystal and still carry more. An activation energy adds the cost of forming that defect from the lowest state of B in the same cell, with the host's atoms taken from or given to the perfect crystal. B was made to travel only as an interstitial.", "known_errors": "In random cases without a gap, a second search, twice as hard and on another potential, changed the easiest direction's value by 0.03 eV on average (2% of the mean value), and by over 0.1 eV in 4 of 32, and the other direction's by 0.02 eV on average (1% of the mean value), and by over 0.1 eV in 3 of 32. In tests, mostly of metals' grain boundaries, a new search in a cell of about twice the area changed the easiest direction's value by 0.15 eV on average (8% of the mean value), and by over 0.1 eV in 7 of 12, and the other direction's by 0.13 eV on average (6% of the mean value), and by over 0.1 eV in 3 of 11. One ordered boundary or interface at 0 K isn't a real one, which is more disordered and has many routes.", "lab_check": "This sort missed its lab check, of activation energies along wires' interfaces. Differences between liners or caps were off by 0.39 eV, or 128% of their measured size. Real liners and caps are often amorphous, and ours are crystals.", "clean_interface": {"method": "r²SCAN", "surface_cells_of_wire_and_partner": [13, 4], "angle_between_their_shortest_lattice_vectors_deg": 13.9, "wire_strain_percent": 0, "partner_principal_strains_percent": [-0.9, -0.9], "wire_thickness_A": 14.3, "partner_thickness_A": 11.2, "wire_atoms_in_a_full_layer": 13, "wire_atoms_added_at_the_interface": 0, "wires_outer_layers": [{"atoms": 13, "spacing_from_the_partners_first_layer_A": 1.63}], "pairs_across_the_interface": {"Ru-O": {"shortest_A": 1.97, "within_2.54_A": {"pairs_per_nm2": 19.4, "mean_A": 2.16}}, "Ru-Si": {"shortest_A": 2.73, "within_3.08_A": {"pairs_per_nm2": 4.9, "mean_A": 2.97}}}, "work_of_parting_one_layer_within_the_wire_J_m2": 5.56, "found_by": "learned potentials' searches over translations and the number of the wire's atoms, with the lowest forms relaxed in r²SCAN. The orientation and termination were chosen, and the interface was kept sharp."}, "doubts": ["Some of these results are doubtful; see the notes after them."], "in_the_perfect_crystal": [{"defect": "B on a site", "searched": {"PET-MAD": {"starts": 5, "forms": 1}, "r²SCAN": {"forms": 1}}, "forms": [{"form": "A", "B": {"neighbours_A": {"Ru": [2.2, 2.2, 2.42, 2.43, 2.51, 2.52]}, "next_atom_beyond_those_A": 2.78, "Voronoi_volume_A3": 12.8, "from_the_nearest_Ru_site_A": 0.63, "Bader_charge_e": -0.16}, "over_the_lowest_form_eV": {"r²SCAN": 0.0}}], "lowest_form_over_the_lowest_state_of_B_here_eV": {"r²SCAN": 1.07, "PBEsol": 1.0, "RPBE": 1.1}}, {"defect": "B as an interstitial", "searched": {"PET-MAD": {"starts": 19, "forms": 2, "paths": 4}, "r²SCAN": {"forms": 1, "paths": 1}}, "forms": [{"form": "A", "B": {"neighbours_A": {"Ru": [2.01, 2.02, 2.02, 2.02, 2.02, 2.02]}, "next_atom_beyond_those_A": 3.33, "Voronoi_volume_A3": 8.2, "Bader_charge_e": -0.12}, "over_the_lowest_form_eV": {"r²SCAN": 0.0}}], "lowest_form_over_the_lowest_state_of_B_here_eV": {"r²SCAN": 0.0, "PBEsol": 0.0, "RPBE": 0.0}, "main_hops": [{"hop": 1, "between_forms": ["A", "A"], "atoms_that_move_A": [["B", 2.13]], "B_at_the_top": {"neighbours_A": {"Ru": [1.87, 1.87, 1.87]}, "next_atom_beyond_those_A": 2.62, "Voronoi_volume_A3": 9.5, "Bader_charge_e": 0.64}, "top_over_its_two_ends_eV": {"r²SCAN": [1.75, 1.75]}, "top_over_the_lowest_form_eV": {"r²SCAN": 1.75}}], "lowest_route_in_any_direction": {"hops_in_a_repeat": 2, "repeat_A": 4.26, "highest_hop": 1, "migration_barrier_eV": {"r²SCAN": 1.75, "PBEsol": 1.81, "RPBE": 1.67}}}], "at_the_interface": [{"defect": "B on a site", "searched": {"PET-MAD": {"starts": 42, "forms": 27}, "r²SCAN": {"forms": 3}}, "forms": [{"form": "A", "B": {"height_A": 0.29, "neighbours_A": {"O": [1.31]}, "next_atom_beyond_those_A": 2.04, "Voronoi_volume_A3": 12.6, "from_the_nearest_Ru_site_A": 1.51, "Bader_charge_e": 1.04}, "over_the_lowest_form_eV": {"r²SCAN": 0.0}}, {"form": "B", "B": {"height_A": -1.17, "neighbours_A": {"O": [1.44]}, "next_atom_beyond_those_A": 2.16, "Voronoi_volume_A3": 10.2, "from_the_nearest_Ru_site_A": 0.42, "Bader_charge_e": 0.73}, "host_atoms_well_off_their_sites": 1, "over_the_lowest_form_eV": {"r²SCAN": 0.03}}]}, {"defect": "B as an interstitial", "searched": {"PET-MAD": {"starts": 224, "forms": 92, "paths": 509}, "r²SCAN": {"forms": 25, "paths": 14, "further_tops_looked_at": 42}}, "forms": [{"form": "A", "B": {"height_A": 0.98, "neighbours_A": {"O": [1.35, 1.39]}, "next_atom_beyond_those_A": 2.16, "Voronoi_volume_A3": 9.6, "Bader_charge_e": 1.59}, "atoms_between_sites": ["B", "O", "O", "O", "O"], "host_atoms_well_off_their_sites": 3, "over_the_lowest_form_eV": {"r²SCAN": 0.0}}, {"form": "B", "B": {"height_A": 1.07, "neighbours_A": {"O": [1.35, 1.37]}, "next_atom_beyond_those_A": 2.06, "Voronoi_volume_A3": 10.3, "Bader_charge_e": 1.71}, "atoms_between_sites": ["B", "O", "O", "O"], "host_atoms_well_off_their_sites": 3, "over_the_lowest_form_eV": {"r²SCAN": 0.76}}, {"form": "C", "B": {"height_A": 0.64, "neighbours_A": {"O": [1.33]}, "next_atom_beyond_those_A": 2.06, "Voronoi_volume_A3": 10.5, "Bader_charge_e": 0.96}, "atoms_between_sites": ["B", "O", "O", "O"], "host_atoms_well_off_their_sites": 2, "over_the_lowest_form_eV": {"r²SCAN": 0.81}}, {"form": "D", "B": {"height_A": 0.5, "neighbours_A": {"O": [1.32]}, "next_atom_beyond_those_A": 2.05, "Voronoi_volume_A3": 10.8, "Bader_charge_e": 0.97}, "antisites": ["B on O"], "atoms_between_sites": ["O", "O"], "host_atoms_well_off_their_sites": 1, "over_the_lowest_form_eV": {"r²SCAN": 1.09}}, {"form": "E", "B": {"height_A": 0.96, "neighbours_A": {"O": [1.36, 1.39]}, "next_atom_beyond_those_A": 2.08, "Voronoi_volume_A3": 9.6, "Bader_charge_e": 1.64}, "atoms_between_sites": ["B", "O", "O", "O"], "host_atoms_well_off_their_sites": 2, "over_the_lowest_form_eV": {"r²SCAN": 1.09}}, {"form": "F", "B": {"height_A": 0.47, "neighbours_A": {"O": [1.33]}, "next_atom_beyond_those_A": 2.04, "Voronoi_volume_A3": 9.3, "Bader_charge_e": 1.01}, "atoms_between_sites": ["B", "O"], "host_atoms_well_off_their_sites": 1, "over_the_lowest_form_eV": {"r²SCAN": 1.87}}], "lowest_form_over_the_lowest_state_of_B_here_eV": {"r²SCAN": 0.0, "PBEsol": 0.0, "RPBE": 0.0}, "main_hops": [{"hop": 1, "between_forms": ["C", "D"], "atoms_that_move_A": [["B", 3.04], ["O", 1.01], ["O", 0.96], ["O", 0.95], ["Si", 0.81]], "B_at_the_top": {"height_A": 0.77, "neighbours_A": {"O": [1.33]}, "next_atom_beyond_those_A": 1.98, "Voronoi_volume_A3": 9.4, "Bader_charge_e": 1.13}, "top_over_its_two_ends_eV": {"r²SCAN": [0.9, 0.63]}, "top_over_the_lowest_form_eV": {"r²SCAN": 1.72}}, {"hop": 2, "between_forms": ["D", "B"], "atoms_that_move_A": [["O", 1.28], ["B", 1.24], ["O", 0.91]], "B_at_the_top": {"height_A": 0.66, "neighbours_A": {"O": [1.32]}, "next_atom_beyond_those_A": 1.91, "Voronoi_volume_A3": 9.7, "Bader_charge_e": 1.13}, "top_over_its_two_ends_eV": {"r²SCAN": [0.71, 1.04]}, "top_over_the_lowest_form_eV": {"r²SCAN": 1.8}}, {"hop": 3, "between_forms": ["F", "B"], "atoms_that_move_A": [["B", 1.73], ["O", 1.0]], "B_at_the_top": {"height_A": 0.68, "neighbours_A": {"O": [1.32]}, "next_atom_beyond_those_A": 2.0, "Voronoi_volume_A3": 9.0, "Bader_charge_e": 1.17}, "top_over_its_two_ends_eV": {"r²SCAN": [0.09, 1.21]}, "top_over_the_lowest_form_eV": {"r²SCAN": 1.96}}, {"hop": 4, "between_forms": ["F", "E"], "atoms_that_move_A": [["B", 1.38]], "B_at_the_top": {"height_A": 0.56, "neighbours_A": {"O": [1.33]}, "next_atom_beyond_those_A": 1.99, "Voronoi_volume_A3": 9.0, "Bader_charge_e": 1.09}, "top_over_its_two_ends_eV": {"r²SCAN": [0.1, 0.88]}}], "lowest_route_along_[2-1-10]": {"hops_in_a_repeat": 7, "repeat_A": {"[2-1-10]": 9.46, "[01-10]": 2.34}, "highest_hop": 4}, "lowest_route_along_[01-10]": {"hops_in_a_repeat": 7, "repeat_A": {"[2-1-10]": 9.46, "[01-10]": 2.34}, "highest_hop": 4}}], "result": {"in the perfect crystal": {"carried_in_r²SCAN_by": "B as an interstitial", "activation_energy_eV": {"r²SCAN": 1.75, "PBEsol": 1.81, "RPBE": 1.67}}, "along [2-1-10]": {"carried_in_r²SCAN_by": "B as an interstitial"}, "along [01-10]": {"carried_in_r²SCAN_by": "B as an interstitial"}, "segregation_energy_eV_negative_if_bound": {"r²SCAN": -3.29, "PBEsol": -3.04, "RPBE": -2.85}, "easiest_top_over_the_lowest_state_in_the_perfect_crystal_eV": {"r²SCAN": -1.32, "PBEsol": -1.24, "RPBE": -1.06}, "easiest_direction_less_the_perfect_crystal_eV": {"PBEsol": 0.0}, "with_the_segregation_energy_counted": {"about": "That difference plus the segregation energy is the change in the activation energy of the flux of B, while it's dilute and in equilibrium with the perfect crystal. A strongly bound one soon fills its sites, and then gains less.", "easiest_direction_less_the_perfect_crystal_eV": {"r²SCAN": -3.07, "PBEsol": -3.05, "RPBE": -2.72}, "agreement": "The methods agree on the sign. In r²SCAN, PBEsol and RPBE that flux has a lower activation energy along the interface. They span 0.35 eV, or 11% of the largest."}, "log10_rates": {"about": "The common logarithm of (kT/h) exp(−E/kT), per second, with that activation energy as E. The prefactor is assumed, and entropies and correlation are left out, so it may be off by a few powers of ten.", "at_100_C": {"easiest direction": {"r²SCAN": -13.7, "PBEsol": -11.6, "RPBE": -11.3, "spread": 2.4}, "perfect crystal": {"r²SCAN": -10.7, "PBEsol": -11.6, "RPBE": -9.7, "spread": 1.9}}, "at_400_C": {"easiest direction": {"r²SCAN": -1.6, "PBEsol": -0.4, "RPBE": -0.3, "spread": 1.3}, "perfect crystal": {"r²SCAN": 0.0, "PBEsol": -0.4, "RPBE": 0.6, "spread": 1.0}}}}, "structures": {"of": "B as an interstitial, at the interface, relaxed in r²SCAN", "cell_A": [[9.4652, 2.342, 0.0], [-6.7608, 7.0261, 0.0], [0.3336, -0.0335, 25.4261]], "interface_at_z_A": 12.71, "symbols": "Ru Ru Ru Ru Ru Ru Ru Ru Ru Ru Ru Ru Ru Si Si Si Si O O O O O O O O Ru Ru Ru Ru Ru Ru Ru Ru Ru Ru Ru Ru Ru Ru Ru Ru Ru Ru Ru Ru Ru Ru Ru Ru Ru Ru Ru Ru Ru Ru Ru Ru Ru Ru Ru Ru Ru Ru Ru Ru Ru Ru Ru Ru Ru Ru Ru Ru Ru Ru Ru Ru Ru Ru Ru Ru Ru Ru Ru Ru Ru Ru Ru Ru Ru Ru Ru Ru Ru Ru Ru Ru Ru Ru Ru Ru Ru Ru O O O O O O O O Si Si Si Si O O O O O O O O Si Si Si Si O O O O O O O O Si Si Si Si O O O O O O O O Si Si Si Si O O O O O O O O B", "lowest_form_A": [[-5.98, 7.07, 24.67], [-0.62, 2.4, 24.72], [-1.95, 4.68, 24.68], [-3.4, 7.06, 24.59], [2.08, 2.41, 24.73], [0.69, 4.68, 24.7], [-0.6, 7.06, 24.65], [4.86, 2.37, 24.68], [3.46, 4.68, 24.66], [2.1, 7.04, 24.68], [7.45, 2.32, 24.74], [6.18, 4.69, 24.66], [4.69, 7.06, 24.67], [6.59, 3.06, 21.91], [3.56, 6.03, 21.89], [2.09, 1.33, 21.9], [-1.09, 5.08, 21.99], [6.25, 1.89, 23.03], [3.45, 4.64, 22.68], [-4.71, 7.05, 22.89], [-0.81, 3.86, 23.06], [-1.66, 6.23, 23.01], [1.81, 2.61, 22.83], [3.22, 7.2, 22.99], [6.55, 4.45, 22.73], [8.52, 3.18, 1.29], [-2.32, 3.19, 1.3], [-3.66, 5.54, 1.26], [1.76, 0.84, 1.29], [0.4, 3.18, 1.32], [-0.96, 5.55, 1.28], [-2.3, 7.86, 1.27], [3.11, 3.19, 1.3], [1.75, 5.53, 1.27], [0.4, 7.87, 1.32], [5.8, 3.21, 1.31], [4.46, 5.53, 1.27], [3.08, 7.88, 1.3], [-6.36, 7.11, 3.43], [-0.96, 2.42, 3.44], [-2.32, 4.77, 3.4], [-3.66, 7.1, 3.41], [1.76, 2.42, 3.42], [0.4, 4.77, 3.42], [-0.96, 7.11, 3.43], [4.45, 2.42, 3.42], [3.1, 4.77, 3.42], [1.74, 7.1, 3.42], [7.16, 2.43, 3.43], [5.79, 4.78, 3.42], [4.45, 7.11, 3.42], [8.51, 3.22, 5.55], [-2.32, 3.22, 5.56], [-3.67, 5.56, 5.56], [1.75, 0.87, 5.56], [0.39, 3.22, 5.56], [-0.96, 5.56, 5.56], [-2.31, 7.89, 5.55], [3.09, 3.22, 5.55], [1.74, 5.55, 5.57], [0.39, 7.9, 5.55], [5.8, 3.22, 5.57], [4.45, 5.56, 5.55], [3.1, 7.9, 5.57], [0.39, 0.1, 7.69], [-0.96, 2.45, 7.69], [-2.31, 4.79, 7.7], [-3.66, 7.13, 7.69], [1.73, 2.44, 7.69], [0.37, 4.78, 7.7], [-0.97, 7.13, 7.7], [4.44, 2.45, 7.68], [3.08, 4.79, 7.68], [1.73, 7.13, 7.68], [7.15, 2.44, 7.67], [5.79, 4.79, 7.68], [4.44, 7.13, 7.7], [8.48, 3.24, 9.79], [-2.32, 3.23, 9.8], [-3.69, 5.58, 9.84], [1.77, 0.88, 9.84], [0.37, 3.21, 9.83], [-0.98, 5.6, 9.86], [-2.31, 7.91, 9.83], [3.08, 3.25, 9.8], [1.74, 5.58, 9.81], [0.37, 7.91, 9.81], [5.8, 3.22, 9.81], [4.43, 5.56, 9.79], [3.09, 7.89, 9.81], [-6.4, 7.12, 11.77], [-0.99, 2.4, 11.87], [-2.36, 4.74, 11.84], [-3.58, 7.15, 11.91], [1.78, 2.47, 11.85], [0.4, 4.75, 11.82], [-0.94, 7.14, 12.15], [4.39, 2.52, 11.82], [3.0, 4.81, 11.87], [1.66, 7.14, 11.84], [7.12, 2.48, 11.82], [5.78, 4.83, 11.82], [4.43, 7.15, 11.97], [-2.29, 7.3, 13.73], [1.58, 4.61, 13.56], [9.57, 2.17, 13.83], [-3.6, 3.93, 13.43], [0.58, 7.02, 13.7], [3.5, 2.67, 13.65], [-4.79, 5.82, 14.78], [-1.16, 2.16, 13.87], [1.14, 5.77, 14.62], [4.29, 1.66, 14.64], [-3.79, 4.54, 14.93], [-0.37, 1.12, 14.78], [5.68, 2.39, 15.11], [2.42, 6.34, 15.42], [0.98, 1.68, 15.42], [-2.43, 5.08, 15.53], [0.13, 5.13, 15.71], [3.49, 1.33, 16.0], [4.95, 5.81, 15.89], [8.2, 2.74, 15.89], [6.69, 2.48, 16.37], [3.47, 5.87, 16.56], [2.0, 1.29, 16.62], [-1.21, 4.85, 16.55], [-0.1, 8.07, 17.09], [3.1, 4.4, 17.08], [-5.05, 6.88, 17.25], [-1.33, 3.34, 17.12], [-1.37, 5.9, 17.77], [1.73, 2.35, 17.81], [3.44, 6.88, 17.8], [6.39, 3.66, 17.44], [-0.81, 7.31, 18.32], [2.36, 3.72, 18.34], [-5.55, 5.94, 18.45], [-2.21, 2.48, 18.19], [4.74, 1.17, 18.9], [1.22, 4.69, 18.95], [2.63, 8.9, 19.2], [6.18, 5.75, 18.95], [0.3, 7.08, 19.46], [3.41, 3.4, 19.51], [-4.31, 5.74, 19.47], [-1.15, 1.9, 19.25], [1.14, 5.85, 20.08], [4.32, 2.21, 20.07], [-3.53, 4.48, 20.13], [-0.41, 0.79, 20.14], [5.62, 2.96, 20.65], [2.61, 6.24, 20.59], [0.98, 1.34, 20.72], [-2.1, 4.89, 20.76], [0.37, 5.38, 21.41], [3.56, 1.38, 21.21], [5.05, 6.25, 21.33], [8.09, 2.73, 21.37], [-5.57, 6.0, 13.7]], "top_of_the_easiest_route_A": [[-5.98, 7.07, 24.67], [-0.62, 2.4, 24.72], [-1.95, 4.68, 24.68], [-3.4, 7.06, 24.59], [2.08, 2.41, 24.73], [0.69, 4.68, 24.7], [-0.6, 7.06, 24.65], [4.86, 2.37, 24.68], [3.46, 4.68, 24.66], [2.1, 7.04, 24.68], [7.45, 2.32, 24.74], [6.18, 4.69, 24.66], [4.69, 7.06, 24.67], [6.59, 3.06, 21.91], [3.56, 6.03, 21.89], [2.09, 1.33, 21.9], [-1.09, 5.08, 21.99], [6.25, 1.89, 23.03], [3.45, 4.64, 22.68], [-4.71, 7.05, 22.89], [-0.81, 3.86, 23.06], [-1.66, 6.23, 23.01], [1.81, 2.61, 22.83], [3.22, 7.2, 22.99], [6.55, 4.45, 22.73], [8.53, 3.17, 1.29], [-2.31, 3.17, 1.3], [-3.65, 5.54, 1.26], [1.77, 0.83, 1.28], [0.41, 3.17, 1.32], [-0.95, 5.54, 1.28], [-2.29, 7.86, 1.27], [3.12, 3.18, 1.3], [1.76, 5.52, 1.27], [0.41, 7.86, 1.32], [5.82, 3.2, 1.31], [4.47, 5.52, 1.28], [3.1, 7.87, 1.3], [-6.34, 7.09, 3.42], [-0.93, 2.39, 3.44], [-2.29, 4.74, 3.41], [-3.63, 7.08, 3.42], [1.78, 2.4, 3.42], [0.43, 4.75, 3.42], [-0.93, 7.08, 3.42], [4.47, 2.4, 3.42], [3.13, 4.74, 3.43], [1.77, 7.07, 3.43], [7.19, 2.4, 3.44], [5.82, 4.75, 3.42], [4.48, 7.08, 3.42], [8.55, 3.17, 5.56], [-2.27, 3.18, 5.56], [-3.62, 5.52, 5.56], [1.8, 0.83, 5.56], [0.44, 3.17, 5.56], [-0.92, 5.52, 5.56], [-2.27, 7.86, 5.56], [3.15, 3.18, 5.56], [1.79, 5.51, 5.57], [0.44, 7.86, 5.56], [5.84, 3.17, 5.57], [4.49, 5.52, 5.56], [3.14, 7.86, 5.58], [0.46, 0.06, 7.68], [-0.9, 2.39, 7.7], [-2.24, 4.73, 7.69], [-3.61, 7.08, 7.7], [1.8, 2.38, 7.69], [0.44, 4.73, 7.68], [-0.9, 7.07, 7.69], [4.52, 2.39, 7.7], [3.17, 4.73, 7.7], [1.8, 7.07, 7.69], [7.21, 2.39, 7.7], [5.86, 4.72, 7.69], [4.52, 7.07, 7.7], [8.58, 3.17, 9.8], [-2.24, 3.15, 9.8], [-3.58, 5.52, 9.82], [1.85, 0.82, 9.87], [0.46, 3.17, 9.82], [-0.88, 5.52, 9.83], [-2.24, 7.85, 9.84], [3.18, 3.17, 9.81], [1.81, 5.49, 9.8], [0.46, 7.84, 9.83], [5.86, 3.15, 9.86], [4.51, 5.51, 9.84], [3.17, 7.86, 9.78], [-6.34, 7.05, 11.82], [-0.86, 2.38, 11.86], [-2.23, 4.64, 11.85], [-3.63, 6.98, 12.05], [1.85, 2.42, 11.87], [0.5, 4.74, 11.85], [-0.94, 7.06, 11.9], [4.51, 2.42, 11.9], [3.17, 4.72, 11.88], [1.94, 6.99, 11.83], [7.27, 2.44, 11.93], [5.89, 4.78, 11.88], [4.51, 7.13, 11.85], [-2.26, 7.93, 13.46], [0.91, 4.75, 13.76], [8.85, 2.09, 13.62], [-3.02, 3.63, 13.54], [0.31, 7.29, 14.46], [3.4, 3.15, 13.63], [-4.48, 5.76, 13.72], [-0.86, 2.33, 13.82], [0.94, 5.83, 14.94], [4.23, 2.11, 14.6], [-3.64, 4.67, 14.63], [-0.47, 1.03, 14.67], [5.6, 2.75, 15.16], [2.42, 6.25, 15.4], [1.02, 1.22, 15.22], [-2.43, 5.37, 15.44], [0.12, 5.22, 16.16], [3.47, 1.52, 15.88], [4.96, 6.17, 15.71], [8.09, 2.96, 15.93], [6.61, 2.61, 16.43], [3.56, 6.0, 16.5], [1.99, 1.33, 16.49], [-1.4, 4.99, 16.64], [-0.23, 8.15, 17.05], [3.34, 4.53, 17.12], [-4.82, 6.99, 17.32], [-1.61, 3.47, 17.11], [-1.6, 6.01, 17.89], [1.64, 2.57, 17.47], [3.46, 7.04, 17.72], [6.32, 3.69, 17.6], [-0.87, 7.38, 18.32], [2.37, 3.81, 18.22], [-5.51, 6.06, 18.43], [-2.31, 2.57, 18.26], [4.74, 1.28, 18.93], [1.25, 4.78, 18.84], [2.63, 9.07, 19.06], [6.06, 5.8, 19.02], [0.3, 7.12, 19.41], [3.26, 3.34, 19.47], [-4.39, 5.8, 19.57], [-1.16, 2.07, 19.28], [1.14, 5.88, 20.03], [4.28, 2.27, 20.1], [-3.58, 4.55, 20.19], [-0.43, 0.88, 20.1], [5.54, 3.05, 20.7], [2.61, 6.25, 20.58], [0.97, 1.36, 20.73], [-2.12, 4.92, 20.77], [0.34, 5.37, 21.34], [3.56, 1.39, 21.23], [5.06, 6.29, 21.41], [8.06, 2.73, 21.29], [0.63, 7.8, 13.27]]}, "notes_on_the_results": {"doubts": ["For B as an interstitial, at the interface: in this narrow cell it can travel through its periodic image, by a closed row of displaced atoms or by leaving a part of itself behind, which is no lone defect's route. Such forms, and the hops whose proposed paths do so, were set aside. ", "For B as an interstitial, at the interface: the host can rebuild around it into a structure that is 0.34 eV lower in r²SCAN, at the relaxations' settings. That was set aside, so its forms here are only metastable, and a route through rebuilt ones might have a lower top.", "For B as an interstitial, at the interface: its route along [2-1-10] passes a form with an atom on another element's site, and such routes weren't sought systematically.", "For B as an interstitial, at the interface: its route along [01-10] passes a form with an atom on another element's site, and such routes weren't sought systematically.", "For B as an interstitial, at the interface: its lowest form also has O of the clean cell over 0.7 Å from any site, as when the guest pushes an atom aside or takes its place, or the other material flexes."]}, "run_times": ["search for forms and paths on the learned potential PET-MAD, 30 runs (96 to 160 atoms): 2 to 3,959 s each on 8 vCPUs (AMD EPYC, Intel Xeon).", "search for forms and paths on the learned potential PET-MAD, 2 runs (160 atoms): 3,571 to 4,147 s each on 16 vCPUs (AMD EPYC, Intel Xeon).", "force constants on the learned potential PET-MAD, from which DFT's optimiser starts, 18 runs (159 to 160 atoms): 45 to 310 s each on 8 vCPUs (AMD EPYC, Intel Xeon).", "r²SCAN relaxations of forms, paths and saddles in the DFT code, 27 runs (159 to 160 atoms): 13 to 305 s each on one H100.", "r²SCAN single point, with a search for lower electronic states, in the DFT code, 16 runs (96 to 160 atoms): 34 to 69 s each on one H100.", "PBEsol stresses of the perfect crystal, for its lattice, in the DFT code (2 atoms): 13 s on 16 vCPUs (AMD EPYC).", "PBEsol single point, with a search for lower electronic states, in the DFT code, 5 runs (159 to 160 atoms): 26 to 34 s each on one H100.", "RPBE stresses of the perfect crystal, for its lattice, in the DFT code (2 atoms): 13 s on 16 vCPUs (AMD EPYC).", "RPBE single point, with a search for lower electronic states, in the DFT code, 5 runs (159 to 160 atoms): 27 to 33 s each on one H100.", "PBEsol single point, with a search for lower electronic states, in the DFT code (159 atoms): 32 s on one H200.", "RPBE single point, with a search for lower electronic states, in the DFT code (159 atoms): 28 s on one H200.", "r²SCAN relaxations of forms, paths and saddles in the DFT code, 3 runs (96 to 97 atoms): 360 to 641 s each on 8 vCPUs (AMD EPYC 9755).", "PBEsol single point, with a search for lower electronic states, in the DFT code, 4 runs (96 to 97 atoms): 311 to 816 s each on 8 vCPUs (AMD EPYC, AMD EPYC 9755).", "RPBE single point, with a search for lower electronic states, in the DFT code, 4 runs (96 to 97 atoms): 413 to 660 s each on 8 vCPUs (AMD EPYC, AMD EPYC 9755).", "r²SCAN single point, with a search for lower electronic states, in the DFT code (96 atoms): 357 s on 16 vCPUs (AMD EPYC)."]}